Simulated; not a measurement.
{"formula": "K2BiPuO6", "space_group": "Fm-3m", "property": "electric field gradients and quadrupole couplings", "method": {"name": "r²SCAN+U (U = 1 eV on Pu)", "program": "dft", "known_error": "In our tests on 74 crystals, none a known magnet or with a U, 83 quadrupole couplings lay typically 10% from the measured ones, but small ones can be far off, and in four salts with nearly degenerate d orbitals Fe's Mössbauer splittings were mostly 1.6 to 3 times too large."}, "notes": ["The gradients are for atoms at rest. Vzz is the tensor's principal value of largest size. A coupling is the size of eQVzz/h, for the isotope's tabulated quadrupole moment Q (Stone, IAEA, INDC(NDS)-0833, 2021).", "Spin–orbit coupling is left out, which can move the gradients at and beside Bi and Pu. In our tests it moved some heavy elements' by next to nothing, and Bi's in Bi₂Se₃ by over half.", "The gradients are those of the magnetic state, whose order, uneven filling of the orbitals or slight distortion can give a site a gradient or an asymmetry that the structure's symmetry forbids. Where it makes a site's atoms differ, the largest is given. An NQR line leaves out the hyperfine field of that order, which would split it.", "The remaining notes are on the crystal's structure and ground state.", "The ground state's two gaps alone don't show whether spin–orbit coupling has inverted the bands.", "With spin–orbit coupling a gap in r²SCAN+U is usually too narrow, unless the bands are inverted, so it needn't be nearer the real one than the gap without.", "r²SCAN+U can choose the wrong magnetic order, or give one to a crystal that really has none."], "caution": "The crystal's structure or ground state is in some doubt; see the notes after the results.", "structure": {"cell": {"a": 8.602}, "sites": [["K", "8c", 0.25, 0.25, 0.25], ["Bi", "4a", 0, 0, 0], ["Pu", "4b", 0.5, 0.5, 0.5], ["O", "24e", 0.2658, 0, 0]], "relaxed_in": "r²SCAN+U (U = 1 eV on Pu)", "starting_structure": "a calculated one from the Alexandria database"}, "values": {"sites": {"K": {"Vzz_1e21_V_per_m2": 0.0}, "Bi": {"Vzz_1e21_V_per_m2": null}, "Pu": {"Vzz_1e21_V_per_m2": null}, "O": {"Vzz_1e21_V_per_m2": 8.05, "asymmetry": 0.0, "Vzz_axis": "along ⟨100⟩ (towards a neighbouring Pu)", "isotope": "17O", "quadrupole_coupling_size_MHz": 4.98, "highest_NQR_line_MHz": 1.5}}}, "ground_state": {"method": "r²SCAN+U", "program": "dft", "energy_above_hull_meV_per_atom": 28, "magnetic_order": "antiferromagnetic"}, "notes_on_the_results": {"notes": ["In 10²¹ V/m², Vzz comes out as −1.26 (asymmetry 0.00) at Bi. That isn't given as a value, since this run lacks the harder PAW data that we use for that element.", "In 10²¹ V/m², Vzz comes out as +0.43 (asymmetry 0.00) at Pu. That isn't given as a value, since the f shell may be partly filled, and this calculation can't be relied on for which of its orbitals are filled.", "Among the atoms of O, Vzz lies along 3 different directions.", "By Löwdin's projections, O's p orbital along the axis of Vzz holds 1.45 electrons, and the two across it 1.69 each on average. These counts move charge from anions to cations, so they compare only between sites with like neighbours, and to about 0.03 electron. In our tests such counts followed large changes of a gradient, but not always those of about 10%.", "The remaining notes are on the crystal's structure and ground state.", "The ground state's moments on plutonium are the spins alone, without the orbital moments that spin–orbit coupling brings. The real moments on plutonium, and their order, may be quite different, or they may vanish.", "The electrons with a U may settle in several states, and this is the lowest that a search found in this cell."]}, "run_times": {"this_property": ["r²SCAN+U single point with electric field gradients (20 atoms, 108 k-points, spin-polarised): 12 s on 16 vCPUs (AMD EPYC).", "r²SCAN+U single point (20 atoms, 108 k-points, spin-polarised): 21 s on 16 vCPUs (AMD EPYC).", "Together these used 8.8 vCPU-minutes."]}}